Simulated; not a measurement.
{"formula": "C16H11NO3", "space_group": "P-1", "property": "effective masses", "method": {"name": "r²SCAN+rVV10 without spin–orbit coupling or phonons, as the bare bands' conductivity masses, averaged over each edge's carriers at 300 K", "program": "The DFT code and BoltzTraP2 26.3.1"}, "notes": ["A carrier's mass is the harmonic mean over directions.", "The distance to the next band is the least at one k-point, among the states within 0.1 eV of the edge.", "A density-of-states mass gives the effective density of states at 300 K, and can lie under the conductivity mass where a band isn't parabolic.", "Values are capped at 50 mₑ. A heavier mass is only rough, and the interpolation's noise can make it far too light.", "Coordinates of k are in the reciprocal axes of the conventional cell."], "caution": "The crystal's structure or ground state is in some doubt; see the notes after the results.", "values": {"electron_mass_mₑ": 3.4, "electron_masses_by_direction_mₑ": {"at 15° from a": 2.3, "at 9° from the normal to the ab plane": 3.5, "at 19° from b": 6.5}, "electron_density_of_states_mass_mₑ": 2.7, "effective_density_of_conduction_states_at_300_K_per_cm3": 1.1e+20, "conduction_bottom_at": "zone-boundary point k = (0, 0, 0.5)", "distance_to_the_next_conduction_band_eV": 0.02, "hole_mass_mₑ": 16, "hole_masses_by_direction_mₑ": {"at 13° from a": 8.4, "at 18° from b": 18, "at 3° from the normal to the ab plane": "over 50"}, "hole_density_of_states_mass_mₑ": 9.2, "effective_density_of_valence_states_at_300_K_per_cm3": 7e+20, "valence_top_at": "zone-boundary point k = (0, 0, 0.5)", "distance_to_the_next_valence_band_eV": 0.03}, "structure": {"cell": {"a": 3.646, "b": 12.265, "c": 14.151, "alpha": 112.41, "beta": 92.71, "gamma": 94.89}, "sites": [["C", "2i", 0.0054, 0.278, 0.2612], ["C", "2i", 0.0133, 0.1317, 0.336], ["C", "2i", 0.0812, 0.8382, 0.7456], ["C", "2i", 0.168, 0.3894, 0.7673], ["C", "2i", 0.1824, 0.3438, 0.6591], ["C", "2i", 0.1977, 0.3623, 0.3508], ["C", "2i", 0.1971, 0.2165, 0.4266], ["C", "2i", 0.2885, 0.3615, 0.9309], ["C", "2i", 0.2976, 0.3191, 0.8251], ["C", "2i", 0.291, 0.332, 0.433], ["C", "2i", 0.3057, 0.2353, 0.6066], ["C", "2i", 0.4023, 0.2953, 0.9853], ["C", "2i", 0.4263, 0.2087, 0.7738], ["C", "2i", 0.4507, 0.1644, 0.6632], ["C", "2i", 0.4628, 0.8583, 0.1713], ["C", "2i", 0.4758, 0.8151, 0.0659], ["H", "2i", 0.0564, 0.9579, 0.6685], ["H", "2i", 0.0512, 0.6114, 0.8058], ["H", "2i", 0.0731, 0.3944, 0.6183], ["H", "2i", 0.1913, 0.4468, 0.9702], ["H", "2i", 0.2282, 0.9031, 0.8154], ["H", "2i", 0.2809, 0.4507, 0.3537], ["H", "2i", 0.3661, 0.0934, 0.4815], ["H", "2i", 0.3632, 0.943, 0.2127], ["H", "2i", 0.3948, 0.3293, 0.0677], ["H", "2i", 0.3846, 0.8653, 0.0223], ["H", "2i", 0.4512, 0.3968, 0.5004], ["O", "2i", 0.0348, 0.4839, 0.8151], ["O", "2i", 0.0996, 0.6975, 0.8196], ["O", "2i", 0.4159, 0.9279, 0.3845], ["N", "2i", 0.2992, 0.1783, 0.5047]], "relaxed_in": "r²SCAN+rVV10", "starting_structure": "a measured one from the Crystallography Open Database"}, "ground_state": {"method": "r²SCAN+rVV10", "program": "dft", "energy_above_hull_meV_per_atom": 216, "magnetic_order": "none"}, "notes_on_the_results": {"notes": ["Holes, whose edge lies at the zone-boundary point k = (0, 0, 0.5): 8.43 mₑ at 13° from a, 17.6 at 18° from b and 140 at 3° from the normal to the ab plane, with a harmonic mean of 16.4. Their density-of-states mass, with all bands and valleys, is 9.20 mₑ. At the edge's own wavevector, the next band lies 0.08 eV lower. Among the states within 0.1 eV of the edge, that vertical distance falls to about 0.03 eV.", "The remaining notes are on the crystal's structure and ground state.", "Its volume ends 8% smaller than in the measured structure from which it began. The calculation leaves out thermal and zero-point expansion.", "In our tests on crystals of molecules, so narrow a gap in r²SCAN+rVV10 was typically 25 to 40% narrower than HSE06's, which may itself be too narrow."], "on_the_method": {"known_error": "We have no test on crystals of molecules or on bands as narrow as its electrons' and holes', whose masses depend strongly on the functional, and whose real carriers often hop as small polarons."}}, "run_times": {"this_property": ["r²SCAN+rVV10 single point with band energies, 4 runs (62 atoms, 48 k-points): from 64 s (bands at 55 k-points) to 2.1 min (bands at 320 k-points) on 16 vCPUs (Intel Xeon), summing to 6.6 min.", "BoltzTraP2, band interpolation and Boltzmann transport (62 atoms, 4 bands, 223 irreducible k-points): 3 s on 4 vCPUs (AMD EPYC).", "Together these used 1.8 vCPU-hours."]}}